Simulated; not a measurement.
{"formula": "DyYGeCl2", "space_group": "P3m1", "property": "relaxed structure and formation energy", "method": {"name": "r²SCAN+rVV10", "program": "our DFT code", "known_error": "On layered crystals in our tests, it missed measured formation enthalpies by 0.08 eV per atom and volumes by 1.9% on average. Its competing phases and elements may have used any of our builds. Put on one zero, their energies agreed within 0.13 meV per atom in nine of ten, but about one magnetic run in fifty ended in another state."}, "notes": ["A learned potential took the relaxation's first steps, and DFT finished it. No distortion of lower symmetry was looked for, except any that an order of spins or orbitals brings, so the crystal may be unstable against one.", "The hull is built from a list of measured and predicted phases of these elements, in the same method. Most of those were relaxed by a learned potential and then loosely by DFT, which in a few left the potential's cell as it was.", "A label such as Cl1 counts that element's sites, in the structure's order.", "Our list of phases has no other structure of this formula, so none was compared.", "Dy is calculated as trivalent, with its 4f electrons held in the core, so their moment and levels are left out. Its PAW file is pslibrary's, regenerated with an added f projector that was set by agreement with VASP."], "caution": "Some of these results are doubtful; see the notes after them.", "structure": {"cell": {"a": 4.061, "c": 9.123}, "sites": [["Dy", "1a", 0, 0, 0], ["Y", "1b", "1/3", "2/3", 0.3522], ["Ge", "1c", "2/3", "1/3", 0.1754], ["Cl", "1a", 0, 0, 0.5222], ["Cl", "1b", "1/3", "2/3", 0.8311]], "relaxed_in": "r²SCAN+rVV10", "before_relaxation": {"source": "a calculated one from the Open Quantum Materials Database", "space_group": "P3m1", "cell": {"a": 4.076, "c": 9.648}, "sites": [["Dy", "1a", 0, 0, 0], ["Y", "1b", "1/3", "2/3", 0.3359], ["Ge", "1c", "2/3", "1/3", 0.167], ["Cl", "1a", 0, 0, 0.4987], ["Cl", "1b", "1/3", "2/3", 0.8389]]}}, "values": {"formation_energy_eV_per_atom": -1.958, "energy_above_hull_meV_per_atom": 0, "band_gap_eV": 0.2, "gap_is_direct": false, "least_direct_gap_eV": 0.68, "density_g_per_cm3": 5.03, "volume_Å3_per_atom": 26.06, "magnetic_order_without_4f_moments": "none", "dimensions_of_bonding": 2, "is_polar": true, "nearest_neighbours_Å": {"Dy–Cl": 2.81, "Y–Cl": 2.81, "Dy–Ge": 2.84}, "neighbours": {"Dy": "3 Cl at 2.81 Å and 3 Ge at 2.84 Å", "Y": "3 Cl at 2.81 Å and 3 Ge at 2.85 Å", "Ge": "3 Dy at 2.84 Å and 3 Y at 2.85 Å", "Cl1": "3 Y at 2.81 Å", "Cl2": "3 Dy at 2.81 Å"}, "shortest_distances_of_other_pairs_Å": {"Dy–Y": 3.98}, "lowest_mixture_of_other_formulas": [{"formula": "Dy2GeCl2", "space_group": "P-3m1", "share_of_atoms": 0.5, "formation_energy_eV_per_atom": -1.956, "structure_is_from": "Alexandria"}, {"formula": "Y2GeCl2", "space_group": "P-3m1", "share_of_atoms": 0.5, "formation_energy_eV_per_atom": -1.961, "structure_is_from": "OQMD"}], "energy_above_that_mixture_meV_per_atom": 0}, "notes_on_the_results": {"notes": ["With a gap as narrow as this crystal's, r²SCAN+rVV10 can put the wrong valley lowest, as it does in Ge.", "Through its 3 Cl, Dy shares corners with 6 Dy (Dy–Cl–Dy 93°). Through its 3 Cl, Y shares corners with 6 Y (Y–Cl–Y 92°). That count leaves out Ge.", "The strongest bonds, judged by their lengths, form layers, and the shortest contact between those is Cl–Cl at 3.67 Å.", "The formation energy is relative to hcp Dy (taken without spin, though weak 5d moments would lower that metal by about 20 meV per atom in r²SCAN with 4f frozen), hcp Y (ferromagnetic in r²SCAN+rVV10, unlike the real metal; the moments lower that metal by about 40 meV per Y atom), diamond Ge and Cl₂ molecules.", "Holding 4f in the core leaves false steps in formation energy from one lanthanide to the next. The energy above the hull mostly cancels these steps. A frozen 4f shell overstates the lanthanides' contraction. In our r²SCAN tests against measured cells, insulators' volumes were typically 2% too large with Pr or Nd and 1 to 2% too small with Dy to Tm, against 0.5% too large with Y, La or Lu. Dy is really divalent in salts such as its diiodide, but is held trivalent here. So this crystal may really lie above a mixture that holds Dy²⁺.", "No moments survive from a start with parallel spins.", "The band gap is indirect, from Γ to M. The least direct gap lies at M.", "In r²SCAN+rVV10, a gap as narrow as this crystal's is often half the real one, or less."]}, "run_times": {"relaxation_and_ground_state": ["The learned potential PET-OMat, first guess at the structure, which DFT may not use (5 atoms): 15 s on 4 vCPUs (AMD EPYC).", "Our DFT code, r²SCAN+rVV10 single point, 4 runs (5 atoms): from 7 s (108 k-points, spin-polarised, light settings) to 12 s (400 k-points) on 4 vCPUs (Intel Xeon), summing to 38 s.", "Our DFT code, r²SCAN+rVV10 relaxation, 3 runs (5 atoms): from 13 s (196 k-points, 5 steps) to 41 s (324 k-points, 5 steps) on 4 vCPUs (Intel Xeon), summing to 78 s.", "Our DFT code, r²SCAN+rVV10 single point with band energies, 2 runs (5 atoms, 243 k-points): 11 s (bands at 26 k-points) and 15 s (bands at 111 k-points) on 4 vCPUs (Intel Xeon).", "Together these used 10 vCPU-minutes."]}}